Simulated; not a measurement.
{"formula": "Ca4SbNSe", "space_group": "Cmcm", "property": "relaxed structure and formation energy", "method": {"name": "r²SCAN+rVV10", "program": "dft"}, "notes": ["A learned potential took the relaxation's first steps, and DFT finished it. No distortion of lower symmetry was looked for, except any that an order of spins or orbitals brings, so the crystal may be unstable against one.", "The values with spin–orbit coupling rest on a further run, with no atom moved. All the others leave it out.", "The hull is built from a list of measured and predicted phases of these elements, in the same method. Most of those were relaxed by a learned potential and then loosely by DFT, which in a few left the potential's cell as it was.", "A label such as Ca1 counts that element's sites, in the structure's order.", "The formation energy is relative to fcc Ca, rhombohedral Sb, N₂ molecules and trigonal Se.", "Our list of phases has no other structure of this formula, so none was compared.", "Without spin–orbit coupling, a narrow gap in r²SCAN+rVV10 of a compound of Sb, Te, Hg or Tl can be too wide as well as too narrow."], "structure": {"cell": {"a": 6.639, "b": 15.485, "c": 6.658}, "sites": [["Ca", "4c", 0, 0.0892, 0.25], ["Ca", "4c", 0, 0.4074, 0.25], ["Ca", "8d", 0.25, 0.25, 0], ["Sb", "4c", 0, 0.6064, 0.25], ["N", "4c", 0, 0.2472, 0.25], ["Se", "4c", 0, 0.8887, 0.25]], "relaxed_in": "r²SCAN+rVV10", "before_relaxation": {"source": "a calculated one from the Alexandria database", "space_group": "Cmcm", "cell": {"a": 6.706, "b": 15.617, "c": 6.726}, "sites": [["Ca", "4c", 0, 0.0898, 0.25], ["Ca", "4c", 0, 0.4072, 0.25], ["Ca", "8d", 0.25, 0.25, 0], ["Sb", "4c", 0, 0.6063, 0.25], ["N", "4c", 0, 0.2472, 0.25], ["Se", "4c", 0, 0.8889, 0.25]]}}, "values": {"formation_energy_eV_per_atom": -1.536, "energy_above_hull_meV_per_atom": 83, "cohesive_energy_eV_per_atom": 4.27, "band_gap_eV": 1.09, "gap_is_direct": false, "least_direct_gap_eV": 1.39, "density_g_per_cm3": 3.64, "volume_Å3_per_atom": 24.44, "magnetic_order": "none", "formation_energy_with_spin_orbit_eV_per_atom": -1.535, "band_gap_with_spin_orbit_eV": 1.01, "least_direct_gap_with_spin_orbit_eV": 1.36, "dimensions_of_bonding": 3, "is_polar": false, "nearest_neighbours_Å": {"Ca–N": 2.35, "Ca–Sb": 3.08, "Ca–Se": 3.11}, "neighbours": {"Ca1": "1 N at 2.45 Å, 3 Se (1 at 3.11 and 2 at 3.35 Å) and 2 Sb at 3.33 Å", "Ca2": "1 N at 2.48 Å, 3 Sb (1 at 3.08 and 2 at 3.34 Å) and 2 Se at 3.33 Å", "Ca3": "2 N at 2.35 Å (180° apart), 2 Se at 3.18 Å and 2 Sb at 3.24 Å", "Sb": "9 Ca at 3.08 to 3.34 Å", "N": "6 Ca (4 at 2.35, 1 at 2.45 and 1 at 2.48 Å) [NCa₆ octahedron]", "Se": "9 Ca at 3.11 to 3.35 Å"}, "shortest_distances_of_other_pairs_Å": {"Ca–Ca": 3.32}, "lowest_mixture_of_other_formulas": [{"formula": "Ca3SbN", "space_group": "Pm-3m", "share_of_atoms": 0.714, "formation_energy_eV_per_atom": -1.332, "structure_is_from": "the Materials Project"}, {"formula": "CaSe", "space_group": "Fm-3m", "share_of_atoms": 0.286, "formation_energy_eV_per_atom": -2.337, "structure_is_from": "the Materials Project"}], "energy_above_that_mixture_meV_per_atom": 83}, "notes_on_the_results": {"notes": ["Through its 1 N and 3 Se, Ca1 shares edges with 6 Ca, and corners with 17 Ca (Ca–Se/N–Ca 85 to 180°). Through its 1 N and 2 Se, Ca2 shares edges with 4 Ca, and corners with 13 Ca (Ca–Se/N–Ca 85 to 180°). Through its 2 N and 2 Se, Ca3 shares edges with 8 Ca, and corners with 10 Ca (Ca–N/Se–Ca 95 to 178°). That count leaves out Sb.", "No moments survive from a start with parallel spins.", "The band gap is indirect, from Γ to the zone-boundary point k = (0, 1, 0). The least direct gap lies at the zone-boundary point k = (0, 1, 0). Here k is in the reciprocal axes of the conventional cell."], "on_the_method": {"known_error": "On compounds with a large volume per atom in our tests, it missed measured formation enthalpies by 0.06 eV per atom and volumes by 1.7% on average. Its competing phases and elements may have used any of our builds. Put on one zero, their energies agreed within 0.13 meV per atom in nine of ten, but about one magnetic run in fifty ended in another state."}}, "run_times": {"relaxation_and_ground_state": ["The learned potential PET-MAD, first guess at the structure, which DFT may not use (14 atoms): 11 s on 4 vCPUs (AMD EPYC).", "r²SCAN+rVV10 single point, 3 runs (14 atoms): from 11 s (3×3×3 k-mesh) to 21 s (36 k-points, spin-polarised) on 4 vCPUs (AMD EPYC), summing to 52 s.", "r²SCAN+rVV10 relaxation (14 atoms, 36 k-points, 5 steps): 9 s on 16 vCPUs (AMD EPYC).", "r²SCAN+rVV10 single point with band energies (14 atoms, 36 k-points, bands at 48 k-points): 7 s on 16 vCPUs (AMD EPYC).", "r²SCAN+rVV10 single point with band energies (14 atoms, 36 k-points, bands at 9 k-points): 15 s on 4 vCPUs (AMD EPYC).", "r²SCAN+rVV10+SOC single point with band energies (14 atoms, 3×3×3 k-mesh, bands at 9 k-points): 11 s on 16 vCPUs (AMD EPYC).", "Together these used 12 vCPU-minutes."]}}